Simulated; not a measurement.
{"formula": "Ba4GaAs4", "space_group": "P4_2/nmc", "property": "orbital make-up of the electronic states", "method": {"name": "r²SCAN+rVV10, with Löwdin's projections of the states", "program": "our DFT code", "known_error": "In our tests on 61 crystals, our DFT code and VASP agreed within 0.05 eV on a centre and 1 point on a share nine times in ten, but another choice of orbitals often changes a share by 10 to 60% of itself, and typically moves a centre by 0.1 eV, or by 0.3 for an early metal's d and 0.7 for a metal's p."}, "notes": ["Our DFT code projects the states on free atoms' orbitals, made orthogonal by Löwdin's method, and our own script averages over energy, so counts and shares are approximate.", "A shell's centre is the mean energy of the middle 80% of its filled states, over all its element's atoms, and its marks are the means around their 10% and 90% points. Its count includes its share of the bonds, so a formally empty shell has one too.", "Energies are from the Fermi level, and states are counted down to −17 eV. A shell may have gaps between its marks, so its centre is a mean and needn't be a level. Weight in a distant band can pull a mark far out, and the centre too.", "Densities of states are of both spins, and are converged to about 5%, except beside narrow peaks and in dips. Those at the Fermi level are averaged over about 0.1 eV, so beside a steep edge they take in its tail.", "The rest of the states lies in shells that aren't named, such as most elements' outer s, or in no orbital, as between the atoms. Most metals' empty p shells aren't projected on, so their neighbours' counts and shares take in part of that weight.", "The empty d shell of Ba is projected on for the shares, and not for the counts.", "The d shell of Ba is wide enough to take in part of the neighbours' states, so its weight at the Fermi level can be too high.", "These states are calculated without spin–orbit coupling, which would split Ba 5p."], "structure": {"origin_choice": 2, "cell": {"a": 9.399, "c": 6.803}, "sites": [["Ba", "8g", 0.25, 0.0167, 0.5572], ["Ga", "2a", 0.75, 0.25, 0.75], ["As", "8g", 0.25, 0.5244, 0.0501]], "relaxed_in": "r²SCAN+rVV10", "starting_structure": "a calculated one from the Alexandria database"}, "values": {"filled_shells": {"Ba 5p": {"electrons_per_atom": 6.0, "centre_eV": -12.91, "lower_mark_eV": -13.2, "upper_mark_eV": -12.2}, "Ga 4s": {"electrons_per_atom": 1.1, "centre_eV": -6.63, "lower_mark_eV": -11.3, "upper_mark_eV": -5.0}, "Ga 4p": {"electrons_per_atom": 2.1, "centre_eV": null, "lower_mark_eV": null, "upper_mark_eV": -1.7}, "As 4s": {"electrons_per_atom": 1.7, "centre_eV": -9.36, "lower_mark_eV": -10.9, "upper_mark_eV": -7.3}, "As 4p": {"electrons_per_atom": 4.5, "centre_eV": -1.1, "lower_mark_eV": -3.2, "upper_mark_eV": -0.2}}, "states_at_the_fermi_level_per_eV_per_atom": 0.75, "mean_states_per_eV_per_atom_in_ranges_from_the_fermi_level": {"−1.5 to 0 eV": 1.11, "−0.3 to 0 eV": 1.14, "0 to 0.3 eV": 0.37, "0 to 1.5 eV": 0.12}, "shares_at_the_fermi_level_percent": {"As 4p": 82, "Ba 5d": 13, "the rest": 4}, "states_at_the_fermi_level_per_eV_per_atom_of_its_element": {"Ba 5d": 0.23, "Ga 4s": 0.001, "Ga 4p": 0.01, "As 4s": 0.007, "As 4p": 1.39}}, "ground_state": {"method": "r²SCAN+rVV10", "program": "our DFT code", "energy_above_hull_meV_per_atom": 62, "magnetic_order": "none"}, "notes_on_the_results": {"notes": ["Part of Ga 4p lies far down, among the s bands, which pull its lower mark down to −11.2 eV, and can pull its centre too, which comes out at −4.60 eV, so neither is given as a value.", "Within 1.5 eV of the Fermi level the density of states, per eV and atom and averaged over about 0.1 eV, is highest (1.40) at −0.30 eV. It stays above half of that from −1.43 to +0.03 eV. Unaveraged, it is under 0.002, as in a gap or a very light band, from about +0.34 to +0.94 eV."]}, "run_times": {"this_property": ["Our DFT code, r²SCAN+rVV10 single point with density of states, 2 runs (18 atoms, 80 k-points, 490-point k-mesh for the density of states): 80 s to 2.2 min each on 16 vCPUs (Intel Xeon).", "Of these, the runs added for the analysis of the shells (methods run: r²SCAN+rVV10) used 21 vCPU-minutes.", "Of these, the runs added for the analysis of the Fermi level (methods run: r²SCAN+rVV10) used 35 vCPU-minutes.", "A calculation may also rest on runs that weren't added for it."]}}